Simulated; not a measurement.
{"formula": "C14H18", "space_group": "P2_1/c", "property": "Bader charges", "method": {"name": "r²SCAN+rVV10, with Bader's analysis of the density", "program": "our DFT code", "known_error": "In our tests on over 100 crystals, our DFT code's and VASP's mean charges of an element differed by 0.01 e in the median, and by about 0.3 e at most, in perchlorates, where our DFT code's match a calculation with all the electrons."}, "notes": ["Sites are numbered by element in the order of the structure's list, and are given only where an element's atoms differ by 0.05 e or more.", "A Bader charge is not an oxidation state: in a salt it's usually smaller, and in an alloy it also counts how the atoms share the space.", "Our own script averages the atoms' charges, and gives any maximum of the density on a bond between two like atoms of a non-metal or metalloid to those atoms.", "The remaining notes are on the crystal's structure and ground state.", "In a crystal of molecules, the gap in r²SCAN+rVV10 was typically 35 to 45% narrower than by G₀W₀ in our tests."], "values": {"mean_charges_e": {"C": -0.04, "H": 0.03}, "charges_of_unlike_sites_e": {"C1": 0.03, "C2": -0.11, "C3": -0.05, "C4": 0.0, "C5": -0.01, "C6": -0.08, "C7": -0.08}, "mean_basin_volumes_Å3": {"C": 9.9, "H": 6.6}}, "structure": {"cell": {"a": 9.001, "b": 5.25, "c": 11.755, "beta": 112.45}, "sites": [["C", "4e", 0.0536, 0.1067, 0.4935], ["C", "4e", 0.1366, 0.2463, 0.7233], ["C", "4e", 0.1458, 0.235, 0.6116], ["C", "4e", 0.2713, 0.0597, 0.274], ["C", "4e", 0.2829, 0.0828, 0.1466], ["C", "4e", 0.3147, 0.6177, 0.5678], ["C", "4e", 0.4316, 0.0978, 0.1179], ["H", "4e", 0.0207, 0.7494, 0.0719], ["H", "4e", 0.0602, 0.1534, 0.7632], ["H", "4e", 0.1359, 0.0332, 0.4527], ["H", "4e", 0.2347, 0.6294, 0.7931], ["H", "4e", 0.2395, 0.6146, 0.4704], ["H", "4e", 0.3495, 0.6942, 0.107], ["H", "4e", 0.3781, 0.1203, 0.3522], ["H", "4e", 0.4373, 0.2579, 0.5537], ["H", "4e", 0.4543, 0.5543, 0.3086]], "relaxed_in": "r²SCAN+rVV10", "starting_structure": "a measured one from the Crystallography Open Database"}, "ground_state": {"method": "r²SCAN+rVV10", "program": "our DFT code", "energy_above_hull_meV_per_atom": 247, "magnetic_order": "none"}, "notes_on_the_results": {"notes": ["The remaining notes are on the crystal's structure and ground state.", "Its volume ends 7% smaller than in the measured structure from which it began. The calculation leaves out thermal and zero-point expansion."]}, "run_times": {"this_property": ["Our DFT code, r²SCAN+rVV10 single point with Bader charges (64 atoms, 96 k-points): 27 s on 16 vCPUs (AMD EPYC)."]}}